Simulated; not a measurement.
{"formula": "CuInS2", "space_group": "I-42d", "property": "a first look at the phonon spectrum and its stability", "method": {"name": "harmonic phonons in a learned potential, starting from the crystal as relaxed in r²SCAN", "program": "the learned potential PET-MAD", "settings": {"potential": "PET-MAD"}, "run_in": "PET-MAD", "by_quantity": ["standard entropy: PET-MAD, harmonic, on a structure that the potential relaxed and DFT didn't, at 298 K", "heat capacity: PET-MAD, harmonic, at constant volume, on a structure that the potential relaxed and DFT didn't, at 298 K", "highest phonon at Γ without LO–TO splitting: PET-MAD, harmonic, on a structure that the potential relaxed and DFT didn't"], "in_general": "The potential, and not DFT, relaxes the crystal. Force constants come from moving each atom in a supercell. A potential has no electric fields or spins, so the LO–TO splitting is missing. In PET-MAD, 14 of 217 non-magnetic crystals known at room temperature have imaginary modes, and nine in ten of the stable ones' entropies lie within 8% of measured ones (CRC Handbook; Robie and Hemingway, 1995). The potential gives the forces, and no DFT is run. Our own scripts relax the crystal, and find the force constants and frequencies at the calculated wavevectors. phonopy interpolates, and the scripts sum over its modes."}, "notes": ["Harmonic phonons in the learned potential PET-MAD, which learned r²SCAN, from moving each atom in a supercell at least 15 Å across. The potential itself relaxed the crystal, to 21.22 Å³ per atom, and every value here is for that structure, which DFT didn't relax. The potential has no electric fields, so a polar insulator's LO–TO splitting is missing, and the top of its spectrum may be too low.", "Dispersion: every mode's frequency in cm⁻¹ along three lines from Γ, in the reciprocal axes of the conventional cell, up to the wave that doubles the primitive cell. A point with * is interpolated."], "structure": {"cell": {"a": 5.521, "c": 11.132}, "sites": [["Cu", "4a", 0, 0, 0], ["In", "4b", 0, 0, 0.5], ["S", "8d", 0.2217, 0.25, 0.125]], "relaxed_in": "r²SCAN", "starting_structure": "a measured one from the Crystallography Open Database"}, "values": {"has_no_imaginary_phonon_by_a_learned_potential": true, "lowest_optical_phonon_at_Γ_(negative_if_imaginary)_by_a_learned_potential_in_cm⁻¹": 64, "highest_phonon_at_Γ_without_the_LO_shift_by_a_learned_potential_in_cm⁻¹": 316, "lowest_phonon_among_the_waves_that_double_the_cell_(negative_if_imaginary)_by_a_learned_potential_in_cm⁻¹": 47, "most_imaginary_phonon_(negative_or_0_if_there_is_none)_by_a_learned_potential_in_cm⁻¹": 0, "top_of_the_phonon_spectrum_by_a_learned_potential_in_cm⁻¹": 330, "mean_phonon_frequency_by_a_learned_potential_in_cm⁻¹": 186, "ratio_of_the_lowest_phonon_gap's_upper_edge_to_its_lower_(1_if_there_is_no_gap)_by_a_learned_potential": 1.53, "zero-point_energy_by_a_learned_potential_in_meV_per_atom": 34.7, "vibrational_entropy_at_298_K_by_a_learned_potential_in_J/(K·mol_of_atoms)": 34.0, "harmonic_heat_capacity_at_298_K_by_a_learned_potential_in_J/(K·mol_of_atoms)": 22.9}, "notes_on_the_results": {"notes": ["Stability: no mode is imaginary at the wavevectors that were calculated, and the interpolation finds none between them, though it can miss a weak instability to a uniform strain.", "At Γ the optical modes are at 64 (×2), 78, 84 (×2), 88, 133 (×2), 150, 230, 241 (×2), 272, 282, 289 (×2), 312 (×2), 314, 315 and 316 cm⁻¹. The whole spectrum's top is 330 cm⁻¹.", "On the zone's boundary, where a wave doubles the cell, the lowest mode at each point is 47 cm⁻¹ at q = (1/2, 1/2, 0), 51 cm⁻¹ at q = (1/2, 0, 1/2) and 55 cm⁻¹ at q = (0, 0, 1). The softest has 59% of its kinetic energy on In, 22% on Cu and 19% on S. In moves furthest. Here q is in the reciprocal axes of the conventional cell.", "Branches, with each element's share of their kinetic energy: 12 from 0 to 150 cm⁻¹ (45% Cu, 42% In, 13% S); 12 from 230 to 330 cm⁻¹ (87% S). The gap between them is 80 cm⁻¹ wide, and the frequency of its upper edge is 1.53 times that of its lower edge.", "The mean frequency is 186 cm⁻¹. By element it is 104 for Cu, 120 for In and 261 for S. At 298 K the root-mean-square displacement along one axis, averaged over all directions, is 0.145 Å for Cu, 0.113 Å for In and 0.109 Å for S.", "The zero-point energy is 34.7 meV per atom, and the vibrational free energy, with it, is −21 meV per atom at 298 K, −157 at 600 K and −395 at 1000 K. At 298 K the entropy is 34.0 and the heat capacity at constant volume 22.9 J/(K·mol of atoms), which is 92% of 3R. These leave out anharmonicity, thermal expansion and any part of the electrons or spins.", "Along (ζ, 0, 0), ζ = 0: 0 (×3), 64 (×2), 78, 84 (×2), 88, 133 (×2), 150, 230, 241 (×2), 272, 282, 289 (×2), 312 (×2), 314, 315, 316; ζ = 1/4*: 33, 36, 61, 65, 66, 73, 83, 86, 87, 132, 133, 146, 237, 247 (×2), 268, 279, 287, 301, 303, 303, 321, 323 (×2); ζ = 1/2: 51, 56, 58, 61, 72, 80, 83, 84, 111, 128, 131, 139, 243, 252, 254, 262, 275, 287, 297, 297, 313, 322, 324, 325; ζ = 3/4*: 51, 58, 60, 63, 67, 72, 74, 78, 119, 120, 136, 140, 246, 252, 257, 260, 280, 293, 293, 302, 310, 317, 322, 323; ζ = 1: 55 (×2), 62 (×2), 65 (×2), 72 (×2), 112 (×2), 141 (×2), 249 (×2), 259 (×2), 291 (×2), 303 (×2), 306 (×2), 323 (×2).", "Along (ζ, ζ, 0), ζ = 0: as above; ζ = 1/8*: 17, 26, 48, 63, 66, 74, 84, 85, 87, 133, 133, 148, 233, 242, 247, 270, 279, 289, 296, 304, 308, 316, 321, 322; ζ = 1/4: 32, 52, 61, 63, 65, 80, 82, 86, 87, 133, 133, 143, 242, 244, 252, 264, 277, 286, 299, 303, 309, 319, 326, 326; ζ = 3/8*: 43, 51, 55, 61, 64, 64, 81, 83, 113, 132, 135, 138, 244, 244, 252, 258, 282, 283, 296, 298, 317, 320, 323, 323; ζ = 1/2: 47 (×2), 52 (×2), 60 (×2), 83 (×2), 126 (×2), 137 (×2), 244 (×2), 253 (×2), 284 (×2), 297 (×2), 316 (×2), 322 (×2).", "Along (0, 0, ζ), ζ = 0: as above; ζ = 1/4*: 20 (×2), 33, 63 (×2), 78, 82 (×2), 86, 135 (×2), 148, 239, 242 (×2), 272, 284, 289 (×2), 311, 311 (×2), 319, 320; ζ = 1/2: 38 (×2), 62, 62 (×2), 76, 76 (×2), 81, 138 (×2), 142, 245 (×2), 250, 270, 289 (×2), 291, 307, 309 (×2), 320, 328; ζ = 3/4*: 50 (×2), 61 (×2), 70 (×2), 72, 76, 89, 130, 140 (×2), 248 (×2), 255, 264, 290 (×2), 298, 305, 307 (×2), 319, 329; ζ = 1: 55 (×2), 62 (×2), 65 (×2), 72 (×2), 112 (×2), 141 (×2), 249 (×2), 259 (×2), 291 (×2), 303 (×2), 306 (×2), 323 (×2)."]}, "run_times": {"this_calculation": ["The learned potential PET-MAD, relaxation, and finite-displacement phonons in a supercell (256 atoms, 48 displacements): 68 s on 4 vCPUs (AMD EPYC).", "phonopy, phonon spectrum and thermal properties from given force constants (8 atoms): 2 s on 4 vCPUs (Intel Xeon).", "phonopy, phonon dispersion from given force constants (8 atoms): 2 s on 4 vCPUs (Intel Xeon).", "Together these used 4.8 vCPU-minutes."]}}